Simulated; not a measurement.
{"formula": "SrAgSn", "space_group": "Pnma", "property": "relaxed structure and formation energy", "method": {"name": "r²SCAN", "program": "dft", "known_error": "On alloys and other crystals with few anions or none in our tests, it missed measured formation enthalpies by 0.05 eV per atom and volumes by 1.5% on average. Its competing phases and elements may have used any of our builds. Put on one zero, their energies agreed within 0.13 meV per atom in nine of ten, but about one magnetic run in fifty ended in another state."}, "notes": ["A learned potential took the relaxation's first steps, and DFT finished it. No distortion of lower symmetry was looked for, except any that an order of spins or orbitals brings, so the crystal may be unstable against one.", "The values with spin–orbit coupling rest on a further run, with no atom moved. All the others leave it out.", "The hull is built from a list of measured and predicted phases of these elements, in the same method. Most of those were relaxed by a learned potential and then loosely by DFT, which in a few left the potential's cell as it was.", "In our tests the cohesive energies of 22 transition metals missed by 0.4 eV per atom on average, and a compound carries its elements' errors in proportion.", "The states at the Fermi level are averaged over about 0.1 eV.", "The formation energy is relative to fcc Sr (ferromagnetic in r²SCAN, unlike the real metal; the moments lower that metal by about 8 meV per Sr atom), fcc Ag and grey Sn.", "r²SCAN puts grey tin, the reference for Sn, about 0.1 eV per atom too far below white tin, the metal (against the real difference in Mehl et al., arXiv:2010.07168). So a metal's formation energy can be about 0.1 eV too high for each Sn atom, as our fit to measured intermetallics also finds, with a wide scatter. That changes its energy above the hull only where elemental Sn is a competing phase."], "values": {"formation_energy_eV_per_atom": -0.545, "energy_above_hull_meV_per_atom": 33, "cohesive_energy_eV_per_atom": 3.19, "band_gap_eV": 0.0, "states_at_fermi_level_per_eV_per_atom": 0.54, "unenhanced_sommerfeld_coefficient_mJ_per_K2_per_mol_of_atoms": 1.27, "density_g_per_cm3": 6.4, "volume_Å3_per_atom": 27.19, "magnetic_order": "none", "formation_energy_with_spin_orbit_eV_per_atom": -0.547, "band_gap_with_spin_orbit_eV": 0.0, "states_at_fermi_level_with_spin_orbit_per_eV_per_atom": 0.54, "dimensions_of_bonding": 3, "is_polar": false, "nearest_neighbours_Å": {"Ag–Sn": 2.84, "Sr–Ag": 3.36}, "neighbours": {"Sr": "6 Ag at 3.36 to 3.65 Å, 6 Sn at 3.39 to 3.57 Å and 4 Sr (2 at 4.05 and 2 at 4.20 Å)", "Ag": "4 Sn (2 at 2.84, 1 at 2.90 and 1 at 3.04 Å) and 6 Sr at 3.36 to 3.65 Å", "Sn": "4 Ag (2 at 2.84, 1 at 2.90 and 1 at 3.04 Å) and 6 Sr at 3.39 to 3.57 Å"}, "lowest_mixture_of_other_formulas": [{"formula": "Sr3AgSn3", "space_group": "C2/m", "share_of_atoms": 0.778, "formation_energy_eV_per_atom": -0.699, "structure_is_from": "Alexandria"}, {"formula": "Ag", "share_of_atoms": 0.222}], "energy_above_that_mixture_meV_per_atom": -1}, "structure": {"cell": {"a": 7.957, "b": 4.891, "c": 8.384}, "sites": [["Sr", "4c", 0.0046, 0.25, 0.2036], ["Ag", "4c", 0.3119, 0.25, 0.9172], ["Sn", "4c", 0.1944, 0.25, 0.5892]], "relaxed_in": "r²SCAN", "before_relaxation": {"source": "a calculated one from the Open Quantum Materials Database", "space_group": "Pnma", "cell": {"a": 7.926, "b": 4.913, "c": 8.448}, "sites": [["Sr", "4c", 0.0042, 0.25, 0.2047], ["Ag", "4c", 0.3068, 0.25, 0.9161], ["Sn", "4c", 0.194, 0.25, 0.588]]}}, "notes_on_the_results": {"notes": ["The crystal lies 33 meV per atom above another structure of this formula, one built by analogy with a form of EuAgSn, in space group Imm2. That structure has a formation energy of −0.578 eV per atom and 27.3 Å³ per atom, and is listed with 6 atoms in its primitive cell. On its own mesh of k-points, that structure's gap is zero in r²SCAN.", "No lower state came from starting with parallel or opposed spins."]}, "run_times": {"relaxation_and_ground_state": ["The learned potential PET-MAD, first guess at the structure, which DFT may not use (12 atoms): 20 s on 4 vCPUs (AMD EPYC).", "r²SCAN single point, 9 runs (12 atoms): from 13 s (90 k-points, light settings) to 35 s (90 k-points, spin-polarised, light settings) on 4 vCPUs (Intel Xeon), summing to 3.6 min.", "r²SCAN single point, 4 runs: from 8 s (12 atoms, 90 k-points, spin-polarised, light settings) to 48 s (24 atoms, 64 k-points, spin-polarised, light settings) on 16 vCPUs (Intel Xeon), summing to 1.8 min.", "r²SCAN relaxation (12 atoms, 128 k-points, 4 steps): 15 s on 16 vCPUs (Intel Xeon).", "r²SCAN single point with band energies (12 atoms, 144 k-points, bands at 145 k-points): 23 s on 16 vCPUs (Intel Xeon).", "r²SCAN single point with density of states (12 atoms, 54 k-points, 432-point k-mesh for the density of states): 16 s on 16 vCPUs (Intel Xeon).", "r²SCAN+SOC single point with density of states (12 atoms, 54 k-points, 432-point k-mesh for the density of states): 54 s on 16 vCPUs (Intel Xeon).", "Together these used 73 vCPU-minutes."]}}